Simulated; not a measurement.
{"material": "amorphous SiO₂/largely crystalline HfO₂ with an oxide layer of 50% Ca and 50% Ce, at 10.9×10¹⁴ cations/cm²", "family": "thinner and thicker dipole layers between amorphous silica and largely crystalline hafnia", "design": {"dopant": "Ca", "codopant": "Ce", "share": 50, "cations": 12}, "added_cations_1e14_per_cm2": {"Ca": 5.44, "Ce": 5.44}, "method": "Learned potentials made this structure. NEP89 quenched the two films, and PET-MAD relaxed them, and then, with every mass set to 25 u, melted the middle of the stack at 5000 K, held it at 3200 K for 4.5 ps, cooled it to 1400 K in 9 ps and then to 100 K, and relaxed it. r²SCAN at 500 eV (PAW, Γ point, dipole correction) then relaxed it for up to 12 steps, towards 0.12 eV/Å. Atoms tagged 0 stayed where the potentials put them, and those tagged 2 moved as one body. The undoped stacks' and crystalline oxides' values were calculated beforehand in the DFT code, with the same PAW files. A threshold shift is the vacuum step of a blank, which is the same stack with a layer of HfO₂, less this stack's. The blank's layer has as many cations as this one. What HSE06 adds to the blank is taken from a blank with eight. No cell was tested for whether bonds still join the silica to the hafnia.", "check_against_measurements": "At this dose the method failed its check. With La, Al and Y, mean shifts from the blank were 0.37 V off, where predicting no shift gives 0.29, though the three came out in the measured order. From the stack with no layer, which wasn't the check's zero, they were 0.20 V off. The measured values were interpolated or scaled from other doses, and the other elements and quantities are unchecked at this one. No measured shift was compared for Ca. No measured shift was compared for Ce.", "limits": "There is no silicon channel, gate metal or fixed charge, and the layer was put at the interface by hand. The potentials have no explicit long-range electrostatics. PET-MAD's energies favour large dipoles more than r²SCAN's do, so it probably exaggerates differences between layers. The slab's free faces can set its gap. The melt's height is fixed by an assumed volume for each oxide, which the added thickness mostly repeats.", "note": "This is one small glass. Its step scatters from glass to glass by 0.6 to 1.2 V, depending on the layer, so only the mean of many is a prediction. A state's shares are as the DFT code divides it among the atoms, and another division would give other shares.", "zero_of_the_shifts": "The blank only adds HfO₂ to HfO₂, which should shift nothing, yet its vacuum step lies 0.41 ± 0.05 V from that of the stack with no layer, for an unknown cause. So the zero of these shifts is unsure by about that much, and those from the blank were mostly more negative than the measured ones.", "threshold_shift_of_all_cells_V": {"mean": -0.842, "standard_error": 0.06, "cells": 122, "mean_from_the_stack_with_no_layer": -0.416}, "r2SCAN": {"vacuum_step_hafnia_less_silica_eV": -1.172, "slab_gap_eV": 0.864, "highest_filled_state_shares": {"O": 0.75, "Si": 0.01, "Hf": 0.0, "Ce": 0.22, "Ca": 0.02}, "lowest_empty_state_shares": {"O": 0.04, "Si": 0.0, "Hf": 0.0, "Ce": 0.96, "Ca": 0.0}, "threshold_shift_V": -0.185, "largest_force_left_eV_per_angstrom": 0.049, "dopants": {"Ca": {"effective_coordination_number": 5.27, "oxygen_bond_angstrom": 2.36, "share_of_its_oxygens_on_Si": 0.6, "share_of_its_oxygens_on_Hf": 0.43}, "Ce": {"effective_coordination_number": 5.52, "oxygen_bond_angstrom": 2.248, "share_of_its_oxygens_on_Si": 0.45, "share_of_its_oxygens_on_Hf": 0.52}}, "Si_O_Si_bridges": 37, "oxygens_on_one_Si": 22, "O_O_bonds": 0}, "structure_from_the_learned_potentials": {"cell_angstrom": [10.5, 10.5, 30.0], "elements": "O Si O Si O O O Si Si Si Si O O O O O O O Si O O O O O O O O Si Si O O O Si Si Si Si O O O O O Si O Si Si O O Si O O O Si Si Si O O Si O O O O O O O O O O Si Si O O Si O O O O Hf O Hf O Hf O O O O O O O Hf O O O O Hf O Hf Hf Hf Hf Hf O O O O O O O O Hf Hf O O O O O O O O Hf Hf O O Hf O Hf O O Hf O Hf O Hf O O Hf O Hf O Hf Hf O Hf O O Ce O Ca O O O Ca O O O O O O Ca Ce O O Ca Ce Ce Ca O O Ca Ce O O Ce O O", "tags": "111000110111011110001100110111010010110011110001111000000001000001000001122112111111121221121221221122221211112111222112122222222112112122121122111111111111111111111111111111", "positions_angstrom": [[2.061, 8.444, 14.836], [0.404, 4.568, 10.45], [6.336, 2.761, 9.579], [8.991, 2.382, 6.384], [5.299, 9.043, 7.284], [9.316, 6.219, 5.298], [1.015, 8.411, 12.186], [8.96, 2.467, 11.496], [4.609, 7.704, 7.866], [3.046, 4.08, 14.941], [6.61, 4.011, 10.58], [3.169, 1.893, 10.728], [9.418, 9.768, 7.646], [10.368, 3.106, 10.972], [7.07, 5.383, 9.784], [0.999, 5.343, 11.759], [3.942, 5.42, 9.722], [3.86, 3.095, 8.172], [1.38, 1.75, 6.743], [6.755, 5.609, 5.291], [4.604, 3.996, 15.321], [4.741, 7.804, 9.471], [10.026, 8.776, 5.297], [5.055, 3.831, 6.032], [5.449, 4.315, 11.618], [8.426, 1.425, 10.31], [8.08, 2.36, 7.738], [3.752, 6.945, 10.421], [1.185, 9.801, 14.628], [7.433, 7.71, 12.066], [10.437, 7.407, 7.496], [1.172, 0.33, 15.988], [5.292, 5.45, 5.964], [2.692, 6.386, 6.315], [2.673, 0.922, 9.536], [8.342, 5.941, 8.924], [4.081, 6.739, 11.955], [9.743, 5.416, 9.669], [0.071, 2.704, 6.657], [8.96, 0.892, 5.68], [1.779, 4.173, 9.618], [2.975, 6.415, 18.283], [8.996, 5.747, 16.502], [1.287, 8.726, 10.622], [9.948, 10.167, 6.148], [8.339, 5.241, 7.483], [8.464, 3.611, 5.465], [7.403, 1.647, 9.033], [9.07, 1.983, 13.059], [2.269, 7.525, 10.102], [7.912, 3.699, 11.506], [4.161, 2.634, 6.65], [5.199, 0.071, 7.798], [8.218, 5.172, 5.864], [0.951, 0.298, 6.145], [2.693, 2.35, 5.978], [10.4, 7.28, 5.865], [2.547, 5.174, 7.408], [3.906, 0.121, 8.777], [10.36, 8.619, 9.868], [8.208, 7.57, 8.765], [5.4, 6.366, 7.331], [3.919, 6.022, 5.281], [6.625, 0.3, 8.506], [1.715, 1.569, 8.307], [10.446, 4.588, 14.688], [4.995, 1.237, 6.672], [9.597, 8.398, 8.496], [3.162, 4.442, 8.736], [3.12, 7.67, 7.209], [1.366, 6.71, 5.464], [8.973, 5.306, 14.908], [4.179, 9.893, 16.066], [1.725, 9.572, 24.715], [1.726, 6.074, 24.719], [9.15, 6.66, 14.008], [4.598, 8.175, 19.862], [1.723, 2.571, 24.715], [8.426, 2.758, 17.939], [8.126, 5.622, 20.792], [9.114, 0.802, 20.492], [5.236, 9.553, 21.158], [5.426, 5.694, 21.109], [2.769, 1.255, 18.633], [7.919, 8.602, 16.795], [4.13, 4.324, 22.705], [8.176, 2.78, 20.217], [9.38, 4.33, 22.704], [2.876, 7.822, 24.29], [10.083, 3.9, 18.661], [7.921, 0.835, 18.317], [9.383, 7.822, 22.706], [2.014, 4.321, 19.366], [2.872, 0.822, 24.288], [6.651, 0.824, 22.902], [9.818, 4.554, 20.569], [0.29, 9.572, 23.186], [5.541, 6.074, 23.19], [7.376, 2.225, 14.59], [8.066, 7.848, 20.785], [9.376, 0.828, 22.703], [1.405, 4.324, 22.901], [9.416, 9.576, 24.654], [9.414, 2.576, 24.655], [6.567, 7.578, 19.401], [9.418, 6.074, 24.661], [9.218, 7.538, 19.22], [0.024, 9.628, 20.97], [0.767, 8.147, 19.764], [6.656, 4.252, 20.339], [6.655, 4.325, 22.899], [0.35, 6.199, 21.016], [2.824, 2.49, 20.889], [5.861, 1.666, 13.639], [4.126, 0.823, 22.705], [6.977, 6.073, 24.718], [4.167, 9.575, 24.663], [4.91, 3.957, 19.068], [5.459, 4.398, 17.118], [8.122, 0.824, 24.287], [3.862, 7.744, 17.845], [4.167, 6.071, 24.658], [8.126, 7.823, 24.289], [1.41, 7.823, 22.899], [2.872, 4.321, 24.289], [6.974, 2.576, 24.716], [6.657, 7.822, 22.901], [5.537, 2.575, 23.189], [6.976, 9.572, 24.716], [1.368, 2.46, 19.416], [6.068, 6.235, 16.829], [5.538, 9.572, 23.19], [1.652, 0.456, 13.574], [0.123, 2.63, 21.076], [0.287, 2.574, 23.186], [9.533, 2.295, 16.224], [8.124, 4.324, 24.289], [1.401, 0.823, 22.898], [3.66, 4.39, 20.604], [0.289, 6.075, 23.189], [5.488, 2.712, 21.119], [7.743, 6.882, 17.701], [4.132, 7.829, 22.708], [4.164, 2.573, 24.658], [9.527, 10.295, 16.892], [7.722, 4.396, 14.454], [3.209, 4.176, 11.704], [3.461, 5.314, 17.23], [1.98, 3.36, 15.987], [1.881, 10.188, 10.296], [4.154, 7.358, 15.508], [7.795, 0.386, 15.348], [3.423, 6.368, 19.862], [7.312, 4.536, 18.403], [1.408, 6.777, 18.205], [6.752, 2.762, 16.594], [6.015, 7.512, 14.338], [7.987, 8.792, 14.135], [6.406, 6.297, 12.765], [4.825, 9.982, 18.748], [10.269, 1.246, 18.864], [0.731, 4.972, 17.031], [4.267, 0.904, 20.364], [2.785, 9.854, 17.485], [6.231, 10.377, 16.964], [2.622, 5.624, 14.541], [7.89, 9.786, 20.723], [3.783, 1.186, 12.875], [0.912, 6.745, 13.496], [2.635, 8.963, 19.89], [2.711, 3.12, 13.623], [0.592, 2.316, 14.586], [10.117, 9.38, 14.684], [0.522, 9.245, 18.083]]}, "structure_after_r2SCAN": {"cell_angstrom": [10.5, 10.5, 30.0], "elements": "O Si O Si O O O Si Si Si Si O O O O O O O Si O O O O O O O O Si Si O O O Si Si Si Si O O O O O Si O Si Si O O Si O O O Si Si Si O O Si O O O O O O O O O O Si Si O O Si O O O O Hf O Hf O Hf O O O O O O O Hf O O O O Hf O Hf Hf Hf Hf Hf O O O O O O O O Hf Hf O O O O O O O O Hf Hf O O Hf O Hf O O Hf O Hf O Hf O O Hf O Hf O Hf Hf O Hf O O Ce O Ca O O O Ca O O O O O O Ca Ce O O Ca Ce Ce Ca O O Ca Ce O O Ce O O", "tags": "111000110111011110001100110111010010110011110001111000000001000001000001122112111111121221121221221122221211112111222112122222222112112122121122111111111111111111111111111111", "positions_angstrom": [[2.023, 8.335, 14.689], [0.407, 4.546, 10.404], [6.336, 2.75, 9.55], [8.991, 2.382, 6.384], [5.299, 9.043, 7.284], [9.316, 6.219, 5.298], [1.034, 8.368, 12.148], [8.975, 2.413, 11.395], [4.609, 7.704, 7.866], [2.918, 3.917, 14.807], [6.605, 3.976, 10.566], [3.162, 1.898, 10.703], [9.418, 9.768, 7.646], [10.384, 3.084, 10.936], [7.078, 5.384, 9.808], [0.997, 5.346, 11.692], [3.931, 5.422, 9.722], [3.86, 3.095, 8.172], [1.38, 1.75, 6.743], [6.755, 5.609, 5.291], [4.49, 3.702, 15.052], [4.728, 7.799, 9.473], [10.026, 8.776, 5.297], [5.055, 3.831, 6.032], [5.459, 4.321, 11.596], [8.45, 1.369, 10.239], [8.08, 2.36, 7.738], [3.702, 6.947, 10.391], [1.087, 9.635, 14.349], [7.435, 7.979, 11.724], [10.437, 7.407, 7.496], [1.007, 0.185, 15.688], [5.292, 5.45, 5.964], [2.692, 6.386, 6.315], [2.672, 0.922, 9.522], [8.342, 5.941, 8.924], [4.05, 6.777, 11.922], [9.736, 5.4, 9.655], [0.071, 2.704, 6.657], [8.96, 0.892, 5.68], [1.772, 4.157, 9.585], [2.897, 6.25, 17.887], [8.929, 5.713, 16.191], [1.284, 8.722, 10.591], [9.948, 10.167, 6.148], [8.339, 5.241, 7.483], [8.464, 3.611, 5.465], [7.398, 1.633, 9.006], [9.065, 1.852, 12.924], [2.232, 7.514, 10.034], [7.924, 3.635, 11.45], [4.161, 2.634, 6.65], [5.199, 0.071, 7.798], [8.218, 5.172, 5.864], [0.951, 0.298, 6.145], [2.693, 2.35, 5.978], [10.4, 7.28, 5.865], [2.547, 5.174, 7.408], [3.906, 0.121, 8.777], [10.347, 8.634, 9.868], [8.208, 7.57, 8.765], [5.4, 6.366, 7.331], [3.919, 6.022, 5.281], [6.625, 0.3, 8.506], [1.715, 1.569, 8.307], [10.353, 4.506, 14.435], [4.995, 1.237, 6.672], [9.597, 8.398, 8.496], [3.162, 4.442, 8.736], [3.12, 7.67, 7.209], [1.366, 6.71, 5.464], [8.853, 5.176, 14.632], [4.096, 9.832, 15.684], [1.571, 9.38, 24.352], [1.572, 5.882, 24.356], [8.948, 6.466, 13.63], [4.495, 7.968, 19.522], [1.57, 2.38, 24.352], [8.307, 2.551, 17.668], [7.982, 5.449, 20.451], [8.968, 0.602, 20.153], [5.099, 9.361, 20.799], [5.269, 5.516, 20.743], [2.608, 1.045, 18.284], [7.76, 8.501, 16.525], [3.976, 4.132, 22.343], [8.039, 2.616, 19.898], [9.226, 4.138, 22.342], [2.722, 7.631, 23.928], [9.948, 3.71, 18.351], [7.796, 0.624, 18.076], [9.23, 7.63, 22.343], [1.916, 4.14, 18.924], [2.718, 0.631, 23.925], [6.497, 0.633, 22.539], [9.654, 4.359, 20.245], [0.136, 9.38, 22.823], [5.387, 5.882, 22.827], [7.317, 2.09, 14.371], [7.984, 7.66, 20.448], [9.223, 0.637, 22.34], [1.251, 4.132, 22.538], [9.262, 9.384, 24.291], [9.26, 2.385, 24.292], [6.457, 7.385, 19.076], [9.264, 5.882, 24.298], [9.118, 7.376, 18.862], [-0.104, 9.424, 20.603], [0.691, 7.942, 19.443], [6.512, 4.079, 19.991], [6.501, 4.134, 22.537], [0.218, 6.006, 20.643], [2.663, 2.326, 20.519], [5.852, 1.486, 13.377], [3.972, 0.632, 22.342], [6.823, 5.882, 24.356], [4.013, 9.383, 24.3], [4.801, 3.811, 18.703], [5.393, 4.229, 16.782], [7.968, 0.633, 23.924], [3.807, 7.572, 17.486], [4.013, 5.88, 24.296], [7.972, 7.631, 23.927], [1.256, 7.632, 22.536], [2.719, 4.13, 23.926], [6.82, 2.384, 24.354], [6.503, 7.631, 22.538], [5.383, 2.383, 22.826], [6.822, 9.381, 24.353], [1.233, 2.297, 19.044], [5.986, 6.066, 16.424], [5.384, 9.381, 22.827], [1.521, 0.315, 13.318], [-0.012, 2.436, 20.716], [0.133, 2.382, 22.823], [9.417, 2.182, 15.954], [7.97, 4.133, 23.926], [1.247, 0.631, 22.536], [3.523, 4.204, 20.226], [0.135, 5.883, 22.827], [5.312, 2.536, 20.74], [7.6, 6.761, 17.372], [3.978, 7.638, 22.345], [4.01, 2.382, 24.295], [9.41, 10.076, 16.654], [7.628, 4.194, 14.321], [3.232, 4.17, 11.726], [3.406, 5.147, 16.847], [1.834, 3.207, 15.833], [1.895, 10.175, 10.28], [4.182, 7.26, 15.133], [7.812, 0.252, 15.09], [3.284, 6.189, 19.483], [7.216, 4.371, 18.054], [1.343, 6.656, 17.797], [6.609, 2.483, 16.353], [6.035, 7.578, 14.019], [7.923, 8.854, 13.783], [6.459, 6.484, 12.363], [4.709, 9.817, 18.399], [10.125, 1.067, 18.51], [0.552, 4.83, 16.789], [4.089, 0.682, 20.016], [2.684, 9.662, 17.109], [6.111, 10.319, 16.64], [2.536, 5.445, 14.3], [7.762, 9.589, 20.428], [3.742, 1.03, 12.783], [0.778, 6.666, 13.426], [2.543, 8.797, 19.558], [2.543, 2.945, 13.491], [0.501, 2.166, 14.36], [10.077, 9.046, 14.42], [0.456, 9.074, 17.776]]}, "run_times": ["melt and quench of 2 cells with the learned potential PET-MAD, 64 runs (174 atoms): 2,897 to 6,172 s each on 4 vCPUs (AMD EPYC, Intel Xeon).", "r²SCAN relaxation, 128 runs (174 atoms): 492 to 6,508 s each on 16 vCPUs (AMD EPYC, Intel Xeon).", "HSE06 single point, 3 runs (174 atoms): 1,021 to 1,399 s each on 16 vCPUs (Intel Xeon)."]}